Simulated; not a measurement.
{"formula": "Cr0.75Ta0.25B2", "space_group": "P6/mmm", "property": "random alloy", "of": {"alloy": "Cr1-xTaxB2", "x": 0.25}, "method": {"name": "r²SCAN on a special quasirandom cell of 60 atoms, at 0 K and without the entropy of mixing", "program": "The DFT code, and icet 4.0 for the arrangement", "known_error": "We have no test on such alloys, and in our tests on eight alloys of two metals, the mixing energy missed the measured or fitted one by 17 meV per atom on average, and by 48 in Cu–Au."}, "notes": ["In our tests on metals, r²SCAN made strong magnets' moments 14% too large on average, and gave moments to many that have no magnetic order, which can also shift a mixing energy.", "The distances are means over each shared site's 12 nearest atoms.", "The formation energy is relative to antiferromagnetic bcc Cr, bcc Ta and α-rhombohedral B.", "r²SCAN puts the magnetic metals Cr, Fe and Co too low in energy beside many of their compounds, so one that has been made can seem unstable, most of all where that element is among its competing phases. In our tests, the formation energies of CoSb, Co₂P, Zr₂Co, HfCo₂, FeGe, FeSi and Cr₃Si lay about 0.1 to 0.2 eV per atom above measured ones, but those of Pt's alloys with Cr or Fe (CrPt₃, FePt, FePt₃ and Fe₃Pt) lay about as far below."], "structure": {"cell": {"a": 3.003, "c": 3.164}, "sites": [[{"Cr": 0.75, "Ta": 0.25}, "1a", 0, 0, 0], ["B", "2d", "1/3", "2/3", 0.5]], "relaxed_in": "r²SCAN", "starting_structure": "one between the relaxed CrB2 and TaB2, both begun in the structure of CrB2, which is a measured one from the Crystallography Open Database"}, "values": {"mixing_energy_meV_per_atom": 9.3, "interaction_parameter_eV_per_shared_site": 0.148, "formation_energy_eV_per_atom": -0.424, "net_spin_moment_μB_per_atom": null, "mean_sizes_of_spin_moments_in_atomic_spheres_μB": {"Cr": 2.03}, "density_g_per_cm3": 7.11, "volume_Å3_per_atom": 8.24, "volume_above_vegards_law_percent": 1.3, "mean_nearest_neighbour_distances_Å": {"Cr–B": 2.34, "Ta–B": 2.38}}, "ground_state": {"method": "r²SCAN", "program": "dft", "energy_above_hull_meV_per_atom": 34}, "notes_on_the_results": {"notes": ["Among measured and predicted phases the hull is of CrB2 (P6/mmm), Ta5B12 (R-3m) and CrB (I4_1/amd), and lies 25 meV per atom below the end members in this structure, from which the mixing energy is taken.", "The mixing energy takes the end members on the cell's own k-points, and would be 9.1 meV per atom with them on their usual meshes. In our tests on small cells of metals, the k-points left errors of up to 4 meV per atom in the mixing energy.", "The cell's spins were started in the antiferromagnetic order that was found for CrB2. No other start was tried, so a lower state may exist, and a real alloy's spins may be disordered. The mixing energy is taken from each end member's own lowest state, which for TaB2 has no moments.", "The cell's net moment of 0.03 μB per atom doesn't count as a value, since it depends on how this one arrangement shares the atoms between the two directions of spin.", "The structure is the supercell's average, in CrB2's symmetry, and the atoms lie up to 0.08 Å from its sites. A learned potential took the relaxation's first steps, and DFT finished it."]}, "run_times": {"this_property": ["r²SCAN single point, 20 runs: from 3 s (3 atoms, 8×8×8 k-mesh, spin-polarised) to 13 s (6 atoms, 1,848 k-points, spin-polarised) on 4 vCPUs (AMD EPYC), summing to 2.3 min.", "r²SCAN single point, 3 runs (12 atoms, spin-polarised, light settings): from 5 s to 6 s (both of those: 768 k-points) on 16 vCPUs (AMD EPYC), summing to 17 s.", "r²SCAN relaxation (3 atoms, 1,911 k-points, spin-polarised, 7 steps): 7 s on 4 vCPUs (AMD EPYC).", "r²SCAN relaxation, 3 runs (spin-polarised): from 6 s (6 atoms, 792 k-points, 7 steps) to 8 s (3 atoms, 22×22×22 k-mesh, 6 steps) on 16 vCPUs (AMD EPYC), summing to 21 s.", "r²SCAN single point with band energies (6 atoms, 1,848 k-points, bands at 670 k-points, spin-polarised): 8 s on 16 vCPUs (Intel Xeon).", "The learned potential PET-MAD, first guess at the structure, which DFT may not use (3 atoms): 14 s on 4 vCPUs (Intel Xeon).", "r²SCAN single point, 5 runs (3 atoms): from 3 s (448 k-points, spin-polarised) to 12 s (4,320 k-points) on 4 vCPUs, summing to 29 s.", "r²SCAN single point, 2 runs (spin-polarised): 9 s (6 atoms, 2,160 k-points) and 3.0 min (60 atoms, 6×6×6 k-mesh) on 16 vCPUs (AMD EPYC).", "r²SCAN relaxation, 2 runs (3 atoms): 4 s (1,584 k-points, 5 steps) and 10 s (8,820 k-points, 6 steps) on 4 vCPUs (AMD EPYC).", "r²SCAN relaxation (60 atoms, 96 k-points, spin-polarised, 6 steps): 3.4 min on 16 vCPUs (AMD EPYC).", "r²SCAN single point with band energies (3 atoms, 2,028 k-points, bands at 540 k-points): 6 s on 4 vCPUs (AMD EPYC).", "The learned potential PET-OMat, relaxations of the shaken end members, with the choice of their supercell (60 atoms): 23 s on 4 vCPUs (Intel Xeon).", "icet and the learned potential PET-OMat, search for a special quasirandom structure, and its relaxation to start DFT from (60 atoms): 28 s on 4 vCPUs (AMD EPYC).", "Together these used 2.3 vCPU-hours.", "Its runs, timed or not, include those on its pure end members."]}}